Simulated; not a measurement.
{"formula": "TlPrMo2O8", "space_group": "P4/nnc", "property": "refractive index and optical absorption", "method": {"name": "r²SCAN by independent particles, moved to HSE06's gap, without excitons, local fields, phonons or spin–orbit coupling", "program": "our DFT code"}, "notes": ["If p, d or f levels of Tl form a band edge, spin–orbit coupling mixes them, which can brighten a weak or forbidden transition, though not one that parity forbids, and can shrink the spread between polarisations. The 4f electrons of Pr are held in the core, so every transition from or to them is missing, and the real crystal can absorb light below these onsets.", "The onsets share the error of HSE06's gap. In our tests on 35 oxides of early transition metals to which it gave over 4 eV, HSE06's gap was always wider than the measured one, mostly an edge of absorption, by 1.0 eV on average.", "Coordinates of k are in the reciprocal axes of the conventional cell.", "The remaining notes are on the crystal's structure and ground state.", "Pr is calculated as trivalent, with its 4f electrons held in the core, so their moment and levels are left out. Its PAW file is pslibrary's, regenerated with an added f projector that was set by agreement with VASP.", "Pr's filled 4f level can really lie above the anions' bands, and narrow the gap greatly.", "The gap in r²SCAN is usually too narrow, unless a real 4f level lies inside it.", "The ground state's values with spin–orbit coupling are our DFT code's without it, plus the changes that VASP finds in r²SCAN, since our DFT code can't add it with our PAW files that hold 4f electrons in the core."], "values": {"refractive_index_at_long_wavelengths": 2.08, "electronic_permittivity": 4.35, "refractive_index_at_589_nm": 2.14, "refractive_index_at_589_nm_by_polarisation": {"across c": 2.13, "along c": 2.17}, "birefringence_at_long_wavelengths": 0.034, "birefringence_at_589_nm": 0.04, "abbe_number": 26, "onset_of_direct_absorption_at_1_per_μm_eV": 4.71, "onset_above_band_gap_eV": 0.08, "onset_of_direct_absorption_at_10_per_μm_eV": 5.01, "direct_absorption_at_589_nm_per_μm": 0, "efficiency_of_an_ideal_solar_cell_0.5_μm_thick_by_direct_absorption_percent": 0.0}, "structure": {"origin_choice": 2, "cell": {"a": 6.312, "c": 9.633}, "sites": [["Tl", "2a", 0.25, 0.25, 0.25], ["Pr", "2b", 0.25, 0.25, 0.75], ["Mo", "4d", 0.25, 0.75, 0], ["O", "16k", 0.0585, 0.6329, 0.1102]], "relaxed_in": "r²SCAN", "starting_structure": "a calculated one from the Materials Project"}, "ground_state": {"method": "r²SCAN", "program": "our DFT code", "energy_above_hull_meV_per_atom": 0, "magnetic_order_without_4f_moments": "none"}, "notes_on_the_results": {"notes": ["Every transition is moved up by 0.80 eV, which makes the least direct gap 4.64 eV, as in HSE06. That is also its band gap, to within 0.02 eV.", "The transition across r²SCAN's least direct gap, at a point near k = (0.5, 0.5, 0.28), is weak: its Kane energy 2|p|²/m is 0.30 eV, as a mean over polarisations (0.46 across c and 0.00 along c). That is summed over the 2 transitions within about 0.03 eV of the lowest. The first transition at that point whose mean Kane energy is 1 eV or more lies 0.45 eV higher.", "Some polarisation reaches 1 per μm at 4.68 eV, and at 4.79 eV all of them do, a spread of 0.11 eV. By axis, it is first reached at 4.68 eV across c and 4.79 eV along c.", "Up to 12 eV, the mean ε₂, smoothed, has peaks of 6.9 at 5.9 eV and 7.5 at 8.5 eV."], "on_the_method": {"known_error": "We have no test with 4f electrons held in the core, and in our tests on 54 other crystals with direct gaps over 1.2 eV, it missed the refractive index measured below the gap by 3% on average."}}, "run_times": {"this_property": ["Our DFT code, HSE06 single point with band energies (24 atoms, 18 k-points, bands at 6 k-points): 2.6 min on 16 vCPUs (AMD EPYC).", "Our DFT code, r²SCAN single point with independent-particle optics, 2 runs (24 atoms, 75 k-points): 26 s (1 k-point for the optics, 74 empty bands) and 6.4 min (109 empty bands) on 4 vCPUs (AMD EPYC).", "Together these used 70 vCPU-minutes."]}}